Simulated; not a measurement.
{"formula": "Sr2Pd3Ag", "space_group": "P6_3/mmc", "property": "relaxed structure and formation energy", "method": {"name": "r²SCAN", "program": "dft", "known_error": "On alloys and other crystals with few anions or none in our tests, it missed measured formation enthalpies by 0.05 eV per atom and volumes by 1.5% on average. Its competing phases and elements may have used any of our builds. Put on one zero, their energies agreed within 0.13 meV per atom in nine of ten, but about one magnetic run in fifty ended in another state."}, "notes": ["A learned potential took the relaxation's first steps, and DFT finished it. No distortion of lower symmetry was looked for, except any that an order of spins or orbitals brings, so the crystal may be unstable against one.", "The hull is built from a list of measured and predicted phases of these elements, in the same method. Most of those were relaxed by a learned potential and then loosely by DFT, which in a few left the potential's cell as it was.", "In our tests the cohesive energies of 22 transition metals missed by 0.4 eV per atom on average, and a compound carries its elements' errors in proportion.", "The states at the Fermi level are averaged over about 0.1 eV.", "The formation energy is relative to fcc Sr (ferromagnetic in r²SCAN, unlike the real metal; the moments lower that metal by about 8 meV per Sr atom), fcc Pd (ferromagnetic in r²SCAN, unlike the real metal; the moments lower that metal by about 10 meV per Pd atom) and fcc Ag."], "structure": {"cell": {"a": 5.66, "c": 9.112}, "sites": [["Sr", "4f", "1/3", "2/3", 0.0671], ["Pd", "6h", 0.8319, 0.6638, 0.25], ["Ag", "2a", 0, 0, 0]], "relaxed_in": "r²SCAN", "before_relaxation": {"source": "a calculated one from the Alexandria database", "space_group": "P6_3/mmc", "cell": {"a": 5.719, "c": 9.188}, "sites": [["Sr", "4f", "1/3", "2/3", 0.0669], ["Pd", "6h", 0.8312, 0.6624, 0.25], ["Ag", "2a", 0, 0, 0]]}}, "values": {"formation_energy_eV_per_atom": -0.547, "energy_above_hull_meV_per_atom": 20, "cohesive_energy_eV_per_atom": 3.67, "band_gap_eV": 0.0, "states_at_fermi_level_per_eV_per_atom": 0.36, "unenhanced_sommerfeld_coefficient_mJ_per_K2_per_mol_of_atoms": 0.86, "density_g_per_cm3": 7.91, "volume_Å3_per_atom": 21.07, "magnetic_order": "none", "dimensions_of_bonding": 3, "is_polar": false, "nearest_neighbours_Å": {"Pd–Ag": 2.81, "Pd–Pd": 2.81, "Sr–Pd": 3.28}, "neighbours": {"Sr": "9 Pd (6 at 3.28 and 3 at 3.31 Å), 3 Ag at 3.32 Å and 4 Sr (1 at 3.33 and 3 at 3.49 Å)", "Pd": "4 Pd (2 at 2.81 and 2 at 2.85 Å), 2 Ag at 2.81 Å and 6 Sr (4 at 3.28 and 2 at 3.31 Å) [icosahedron]", "Ag": "6 Pd at 2.81 Å and 6 Sr at 3.32 Å [icosahedron]"}, "lowest_mixture_of_other_formulas": [{"formula": "SrPd2", "space_group": "Fd-3m", "share_of_atoms": 0.75, "formation_energy_eV_per_atom": -0.661, "structure_is_from": "the Materials Project"}, {"formula": "SrAg2", "space_group": "Imma", "share_of_atoms": 0.25, "formation_energy_eV_per_atom": -0.287, "structure_is_from": "the Materials Project"}], "energy_above_that_mixture_meV_per_atom": 20}, "notes_on_the_results": {"notes": ["Another structure of this formula, one built by analogy with a form of Sr₂Pd₃Au, in space group R-3m, lies 19 meV per atom below the crystal. That structure has a formation energy of −0.566 eV per atom and 21.0 Å³ per atom, and is listed with 6 atoms in its primitive cell. On its own mesh of k-points, that structure's gap is zero in r²SCAN.", "No lower state came from starting with parallel spins."]}, "run_times": {"relaxation_and_ground_state": ["The learned potential PET-MAD, first guess at the structure, which DFT may not use (12 atoms): 12 s on 4 vCPUs (Intel Xeon).", "r²SCAN single point, 5 runs (12 atoms): from 8 s (196 k-points, light settings) to 28 s (486 k-points) on 4 vCPUs, summing to 82 s.", "r²SCAN relaxation (12 atoms, 196 k-points, 5 steps): 7 s on 16 vCPUs (Intel Xeon).", "r²SCAN single point with band energies (12 atoms, 245 k-points, bands at 95 k-points): 17 s on 16 vCPUs (AMD EPYC).", "Together these used 13 vCPU-minutes."]}}